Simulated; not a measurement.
{"formula": "BaSiF6", "space_group": "R-3m", "property": "point defect", "of": {"defect": "As on Si's site"}, "method": {"name": "HSE06 supercell at one k-point, with the atoms held where r²SCAN left them after a search in PBEsol, and corrected for its size", "program": "VASP 6.6.1, with our DFT code for the band gap and the permittivities, and pydefect 0.10.1 for the correction", "known_error": "Twenty donors' levels were 0.13 eV from measured ones on average, but the eight deeper than 0.1 eV were 0.3 off and the worst 1.2; it binds localised holes less deeply than our study in r²SCAN, by up to 2 eV in the widest gaps."}, "notes": ["Charges from +1 to −3 were calculated, in a supercell of 64 atoms whose images lie 9.5 Å apart. There, at one mean-value k-point, away from Γ, VASP relaxed 18 defect structures with PBEsol, and then, with r²SCAN, the best at each charge that the defect held. A relaxation stops, often at its first step in the second functional, once it is predicted to gain under 4 meV more in the first or 8 meV in the second, and that gain is counted. One that runs out of steps may have up to 50 meV left. The size correction (after Kumagai and Oba) uses a static permittivity of 7.1 to 7.4 by axis.", "VASP then ran HSE06 on six of the defect's structures and on the perfect cell, with the atoms held. Those are the states that were stable in r²SCAN or might become so, and the hybrid hasn't tested any other charge. The valence-band top is the perfect cell's highest level, moved by r²SCAN's step from its k-point to the true top, and the gap of 10.2 eV is HSE06's by our DFT code.", "Only the nearest neighbours are listed, so longer bonds may be left out.", "The remaining notes are on the crystal's structure and ground state.", "The gap of a halide in r²SCAN is typically 25 to 35% too narrow, by our tests."], "caution": "Some of these results are doubtful; see the notes after them.", "values": {"host_band_gap_eV": 10.16, "stable_charges": [1, -1, -3], "further_charges_may_be_stable": true, "transition_levels": [{"charges": "+1/-1", "above_valence_band_eV": 5.12, "below_conduction_band_eV": 5.05}, {"charges": "-1/-3", "above_valence_band_eV": 8.75, "below_conduction_band_eV": 1.42}]}, "structure": {"cell": {"a": 7.199, "c": 6.981}, "sites": [["Ba", "3a", 0, 0, 0], ["Si", "3b", 0, 0, 0.5], ["F", "18h", 0.1099, 0.8901, 0.643]], "relaxed_in": "r²SCAN", "starting_structure": "a measured one from the Crystallography Open Database"}, "ground_state": {"method": "r²SCAN", "program": "our DFT code", "energy_above_hull_meV_per_atom": 0, "magnetic_order": "none"}, "notes_on_the_results": {"notes": ["As the Fermi level rises through the gap, the defect's charge goes from +1 to −1, then −3. (+1/−1) lies 5.12 eV above the valence-band top and 5.05 eV below the conduction-band bottom. It takes more than one electron at once (negative U), and there the charge 0 lies 0.16 eV higher. (−1/−3) lies 8.75 eV above the valence-band top and 1.42 eV below the conduction-band bottom. It takes more than one electron at once, but there the charge −2 lies 0.00 eV higher, so near that a negative U isn't shown.", "Counting from the valence-band top, the study from r²SCAN's energies, in the same gap, has (+1/0) unsettled at 4.64 eV; (0/−1) at 5.45 eV; (−1/−3) at 8.73 eV. That study's energy at a charge of 0 isn't plain r²SCAN's, whose self-interaction tends to spread a carrier. The trapped hole's energy is taken from its orbital, as calculated in the same structure without that carrier.", "At a charge of +1, it has 6 F at 1.74 Å, where Si had 6 F at 1.69 Å. At a charge of −1, it has 6 F at 2.00 to 2.08 Å, where Si had 6 F at 1.69 Å. At a charge of −3, it has 4 F at 2.00 to 2.17 Å, where Si had 6 F at 1.69 Å (of which 2 F are now 2.98 Å away), and lies 0.6 Å off the site, and one F atom has moved 1.7 Å off its site.", "With self-interaction taken out, the study in r²SCAN traps a hole 5.45 eV from the valence-band top, at a charge of 0. Methods can differ by half an eV or more on such a carrier, even on one structure.", "At a charge of −3 at least one starting structure didn't settle, or rearranged the whole cell, and is left out.", "HSE06 often makes so wide a gap too narrow, by a few tenths of an eV or, in the widest, by over 2 eV, so levels may lie further from one edge or both than is given, and one just inside the true gap may be missed."]}, "run_times": {"this_property": ["Our DFT code, r²SCAN single point (8 atoms, 100 k-points): 5 s on 4 vCPUs (AMD EPYC).", "Our DFT code, HSE06 single point (8 atoms, 54 k-points): 10 s on 16 vCPUs (AMD EPYC).", "Our DFT code, r²SCAN single point with band energies (8 atoms, 160 k-points, bands at 4 k-points): 6 s on 4 vCPUs (AMD EPYC).", "Our DFT code, r²SCAN DFPT Γ-point phonons, permittivity and Born charges with their ground state (8 atoms, 100 k-points, further k-points of its own for the field's response): 11 s on 16 vCPUs (AMD EPYC).", "pydefect, finite-size charge corrections, 30 runs: 2 to 3 s each on 4 vCPUs (AMD EPYC), summing to 68 s.", "Its runs, timed or not, include those on the perfect crystal, and the semilocal search for the defect's structures."]}}